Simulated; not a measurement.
{"formula": "Mg3SnTe4", "space_group": "P2/c", "property": "electric field gradients and quadrupole couplings", "method": {"name": "r²SCAN+rVV10", "program": "dft", "known_error": "In our tests on 74 crystals, 83 quadrupole couplings of various elements lay typically 10% from the measured ones, and within 25% four times in five, though small ones can be far off."}, "notes": ["The gradients are for atoms at rest. Vzz is the tensor's principal value of largest size. A coupling is the size of eQVzz/h, for the isotope's tabulated quadrupole moment Q (Stone, IAEA, INDC(NDS)-0833, 2021). A site's number counts its element's sites in the structure's order.", "Spin–orbit coupling is left out, which can move the gradients at and beside Sn and Te. In our tests it moved some heavy elements' by next to nothing, and Bi's in Bi₂Se₃ by over half.", "The remaining notes are on the crystal's structure and ground state.", "Without spin–orbit coupling, a narrow gap in r²SCAN+rVV10 of a compound of Sb, Te, Hg or Tl can be too wide as well as too narrow."], "values": {"sites": {"Mg1": {"Vzz_1e21_V_per_m2": 0.66, "asymmetry": 0.02, "Vzz_axis": "towards a neighbouring Te", "isotope": "25Mg", "quadrupole_coupling_size_MHz": 3.2, "highest_NQR_line_MHz": 0.959}, "Mg2": {"Vzz_1e21_V_per_m2": -0.61, "asymmetry": 0.02, "Vzz_axis": "towards a neighbouring Te", "isotope": "25Mg", "quadrupole_coupling_size_MHz": 2.91, "highest_NQR_line_MHz": 0.873}, "Mg3": {"Vzz_1e21_V_per_m2": -0.168, "asymmetry": 0.15, "Vzz_axis": "towards a neighbouring Te", "isotope": "25Mg", "quadrupole_coupling_size_MHz": 0.807, "highest_NQR_line_MHz": 0.241}, "Sn": {"Vzz_1e21_V_per_m2": 0.98, "asymmetry": 0.16}, "Te1": {"Vzz_1e21_V_per_m2": -7.01, "asymmetry": 0.35}, "Te2": {"Vzz_1e21_V_per_m2": 7.45, "asymmetry": 0.03}}}, "structure": {"cell": {"a": 7.409, "b": 8.557, "c": 7.401, "beta": 109.41}, "sites": [["Mg", "2e", 0, 0.1234, 0.25], ["Mg", "2e", 0, 0.6264, 0.25], ["Mg", "2f", 0.5, 0.8768, 0.25], ["Sn", "2f", 0.5, 0.3737, 0.25], ["Te", "4g", 0.2348, 0.3664, 0.501], ["Te", "4g", 0.2463, 0.1176, 0.9911]], "relaxed_in": "r²SCAN+rVV10", "starting_structure": "a calculated one from the Alexandria database"}, "ground_state": {"method": "r²SCAN+rVV10", "program": "dft", "energy_above_hull_meV_per_atom": 49, "magnetic_order": "none"}, "run_times": {"this_property": ["r²SCAN+rVV10 single point with electric field gradients (16 atoms, 90 k-points): 14 s on 16 vCPUs (AMD EPYC)."]}}